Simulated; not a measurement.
{"formula": "CuNi2Ge4O12", "space_group": "P-1", "property": "electric field gradients and quadrupole couplings", "method": {"name": "r²SCAN+U (U = 3 eV on Cu and 2.4 eV on Ni)", "program": "our DFT code", "known_error": "In our tests on 74 crystals, none a known magnet or with a U, 83 quadrupole couplings lay typically 10% from the measured ones, but small ones can be far off, and in four salts with nearly degenerate d orbitals Fe's Mössbauer splittings were mostly 1.6 to 3 times too large."}, "notes": ["The gradients are for atoms at rest. Vzz is the tensor's principal value of largest size. A coupling is the size of eQVzz/h, for the isotope's tabulated quadrupole moment Q (Stone, IAEA, INDC(NDS)-0833, 2021). A site's number counts its element's sites in the structure's order.", "The gradient at Ni is less sure than the known error says. In our repeats of gradients over 0.3 × 10²¹ V/m² that passed our other checks, our DFT code's and VASP's sizes differed by over a quarter at 17 of 48 sites of Ni and 12 of 44 of Ir, against 4% of all others.", "The gradients are those of the magnetic state, whose order, uneven filling of the orbitals or slight distortion can give a site a gradient or an asymmetry that the structure's symmetry forbids. Where it makes a site's atoms differ, the largest is given. An NQR line leaves out the hyperfine field of that order, which would split it.", "The remaining notes are on the crystal's structure and ground state.", "In our tests on ten oxides and oxychlorides of divalent Cu, the gap in r²SCAN with a U missed measured ones by 0.4 eV on average, and was from 1.0 too narrow to 0.4 too wide.", "r²SCAN+U can choose the wrong magnetic order, or give one to a crystal that really has none.", "Where Cu is beyond divalent, the gap and the moments can be false: r²SCAN with a U gave both to LaCuO₃, whose films are paramagnetic metals (Wang et al., arXiv:2504.07369, 2025)."], "caution": "Some of these results are doubtful; see the notes after them.", "structure": {"cell": {"a": 4.616, "b": 7.15, "c": 7.04, "alpha": 109.66, "beta": 99.87, "gamma": 91.91}, "sites": [["Cu", "1a", 0, 0, 0], ["Ni", "2i", 0.0333, 0.4255, 0.1753], ["Ge", "2i", 0.398, 0.7634, 0.6201], ["Ge", "2i", 0.4612, 0.2333, 0.8216], ["O", "2i", 0.1917, 0.5482, 0.6185], ["O", "2i", 0.2118, 0.3977, 0.9326], ["O", "2i", 0.245, 0.215, 0.2388], ["O", "2i", 0.2594, -0.0011, 0.6771], ["O", "2i", 0.2729, 0.8063, 0.9921], ["O", "2i", 0.3604, 0.6823, 0.3442]], "relaxed_in": "r²SCAN+U (U = 3 eV on Cu and 2.4 eV on Ni)", "starting_structure": "a calculated one from the Open Quantum Materials Database"}, "values": {"sites": {"Cu": {"Vzz_1e21_V_per_m2": -13.2, "asymmetry": 0.08, "Vzz_axis": "at 86° to its shortest bond (to O)", "isotope": "63Cu", "quadrupole_coupling_size_MHz": 70.3, "highest_NQR_line_MHz": 35.2}, "Ni": {"Vzz_1e21_V_per_m2": 0.94, "asymmetry": 0.88, "isotope": "61Ni", "quadrupole_coupling_size_MHz": 3.68, "highest_NQR_line_MHz": 2.07}, "Ge1": {"Vzz_1e21_V_per_m2": 7.95, "asymmetry": 0.22, "isotope": "73Ge", "quadrupole_coupling_size_MHz": 37.7, "highest_NQR_line_MHz": 6.25}, "Ge2": {"Vzz_1e21_V_per_m2": -4.48, "asymmetry": 0.75, "isotope": "73Ge", "quadrupole_coupling_size_MHz": 21.2, "highest_NQR_line_MHz": 3.37}, "O1": {"Vzz_1e21_V_per_m2": -9.79, "asymmetry": 0.64, "isotope": "17O", "quadrupole_coupling_size_MHz": 6.06, "highest_NQR_line_MHz": 1.7}, "O2": {"Vzz_1e21_V_per_m2": -12.2, "asymmetry": 0.47, "isotope": "17O", "quadrupole_coupling_size_MHz": 7.54, "highest_NQR_line_MHz": 2.18}, "O3": {"Vzz_1e21_V_per_m2": -10.7, "asymmetry": 0.97, "isotope": "17O", "quadrupole_coupling_size_MHz": 6.61, "highest_NQR_line_MHz": 1.76}, "O4": {"Vzz_1e21_V_per_m2": 12.2, "asymmetry": 0.47, "isotope": "17O", "quadrupole_coupling_size_MHz": 7.56, "highest_NQR_line_MHz": 2.18}, "O5": {"Vzz_1e21_V_per_m2": 9.87, "asymmetry": 0.45, "isotope": "17O", "quadrupole_coupling_size_MHz": 6.11, "highest_NQR_line_MHz": 1.77}, "O6": {"Vzz_1e21_V_per_m2": -11.3, "asymmetry": 0.99, "isotope": "17O", "quadrupole_coupling_size_MHz": 7.01, "highest_NQR_line_MHz": 1.86}}}, "ground_state": {"method": "r²SCAN+U", "program": "our DFT code", "energy_above_hull_meV_per_atom": 155, "magnetic_order": "antiferromagnetic"}, "notes_on_the_results": {"notes": ["By Löwdin's projections, Cu's d orbitals hold 9.25 electrons, and dxy + dx²−y² − (dxz + dyz)/2 − dz² is −0.66, with z along the axis of Vzz. These counts move charge from anions to cations, so they compare only between sites with like neighbours, and to about 0.03 electron. A positive imbalance makes Vzz more positive, but uneven p orbitals, which aren't counted, often outweigh it.", "Where the asymmetry is near 1, Vzz's sign and axis say little.", "The remaining notes are on the crystal's structure and ground state.", "The electrons with a U may settle in several states, and this is the lowest that a search found in this cell."]}, "run_times": {"this_property": ["Our DFT code, r²SCAN+U single point with electric field gradients (38 atoms, 100 k-points, spin-polarised): 1.8 min on 16 vCPUs (AMD EPYC).", "Our DFT code, r²SCAN+U single point (38 atoms, 100 k-points, spin-polarised): 1.8 min on 16 vCPUs (AMD EPYC).", "Together these used 57 vCPU-minutes."]}}